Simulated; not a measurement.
{"material": "amorphous SiO₂/largely crystalline HfO₂ with an oxide layer of 75% Gd and 25% Ba", "family": "dipole layers between amorphous silica and largely crystalline hafnia", "design": {"dopant": "Ba", "codopant": "Gd", "share": 75}, "added_cations_1e14_per_cm2": {"Ba": 1.81, "Gd": 5.44}, "method": "Learned potentials made this structure. NEP89 quenched the two films, and PET-MAD relaxed them, and then, with every mass set to 25 u, melted the middle of the stack at 5000 K, held it at 3200 K for 4.5 ps, cooled it to 1400 K in 9 ps and then to 100 K, and relaxed it. r²SCAN in VASP at 420 eV (PAW, Γ point, dipole correction) then relaxed it for up to 12 steps, towards 0.12 eV/Å. Atoms tagged 0 stayed where the potentials put them, and those tagged 2 moved as one body. A threshold shift is the vacuum step of a blank, which is the same stack with a layer of HfO₂, less this stack's. The learned potential is poor for open 4f shells, so it melted Y in place of Gd, and only the DFT relaxation tells the two apart. There Gd is trivalent, with its 4f electrons held in the core, so their levels are left out of the gap. Our DFT code has no PAW file of Eu, Gd or Yb with 4f in the core, so VASP calculated these cells. The undoped ones are our DFT code's.", "check_against_measurements": "This method missed its check: for six elements, differences between mean shifts were 0.32 V off, where 0.25 was allowed and predicting no change gives 0.44. That supports a large change's direction, and not its size. The other quantities are unchecked. No measured shift was compared for Ba. Measured with Gd alone, in other stacks: about −0.35 V from a cap of unknown dose, though +0.11 V without the gate's silicon overlayer (Caraveo-Frescas et al., Applied Physics Letters, 2012).", "limits": "There is no silicon channel, gate metal or fixed charge, and the layer was put at the interface by hand. The potentials have no explicit long-range electrostatics. PET-MAD's energies favour large dipoles more than r²SCAN's do, so it probably exaggerates differences between layers. The slab's free faces can set its gap. The melt's height is fixed by an assumed volume for each oxide, which the added thickness mostly repeats.", "note": "This is one small glass. Its step scatters from glass to glass by 0.6 to 1.2 V, depending on the layer, so only the mean of many is a prediction. A state's shares are of its weight inside VASP's PAW spheres, and another division would give other shares.", "zero_of_the_shifts": "The blank only adds HfO₂ to HfO₂, which should shift nothing, yet its vacuum step lies 0.26 ± 0.05 V from that of the stack with no layer, for an unknown cause. So the zero of these shifts is unsure by about that much, and those from the blank were mostly more negative than the measured ones.", "threshold_shift_of_all_cells_V": {"mean": -0.857, "standard_error": 0.074, "cells": 128, "mean_from_the_stack_with_no_layer": -0.592}, "r2SCAN": {"vacuum_step_hafnia_less_silica_eV": -1.478, "slab_gap_eV": 3.645, "highest_filled_state_shares": {"O": 0.88, "Si": 0.0, "Hf": 0.06, "Gd": 0.04, "Ba": 0.01}, "lowest_empty_state_shares": {"O": 0.21, "Si": 0.0, "Hf": 0.77, "Gd": 0.02, "Ba": 0.0}, "threshold_shift_V": 0.423, "largest_force_left_eV_per_angstrom": 0.232, "dopants": {"Ba": {"effective_coordination_number": 5.1, "oxygen_bond_angstrom": 2.692, "share_of_its_oxygens_on_Si": 0.45, "share_of_its_oxygens_on_Hf": 0.55}, "Gd": {"effective_coordination_number": 5.72, "oxygen_bond_angstrom": 2.303, "share_of_its_oxygens_on_Si": 0.27, "share_of_its_oxygens_on_Hf": 0.73}}, "Si_O_Si_bridges": 43, "oxygens_on_one_Si": 10, "O_O_bonds": 0}, "structure_from_the_learned_potentials": {"cell_angstrom": [10.5, 10.5, 29.0], "elements": "O Si O O O Si Si Si Si O O Si O O Si O O Si O O O Si O O O O O Si Si Si O O O O O Si O Si O Si O O O Si Si O O O Si Si O O Si O Si O O O O O O Si O O Si O O O O O O Si Hf O O Hf O Hf O Hf O O Hf O Hf O O O O O Hf Hf Hf O O Hf O O O Hf O Hf O Hf O O O O Hf Hf Hf Hf O Hf O O O Hf O O O O O Hf O Hf O O O O Hf O O O O Hf O O O O O Hf O O O O O O Gd O Gd Ba Gd Ba Gd O Gd Gd O O O O O", "tags": "0001011010000111101011011110001101000101110000011001111010000110010101112222112111222211111122212211222211112211122221122121221111122111212222111111111111111111111", "positions_angstrom": [[9.705, 2.914, 5.161], [5.353, 4.503, 6.572], [2.316, 9.972, 5.686], [6.186, 3.584, 10.459], [0.91, 6.389, 7.502], [9.051, 6.078, 11.823], [6.836, 9.837, 10.804], [0.956, 6.766, 5.902], [1.375, 7.134, 11.478], [6.154, 0.969, 7.767], [7.594, 1.298, 5.599], [10.492, 2.656, 8.311], [0.578, 3.699, 7.216], [7.618, 8.648, 9.996], [4.918, 2.642, 10.962], [1.4, 7.244, 9.862], [2.268, 10.1, 10.019], [9.18, 1.547, 5.938], [5.558, 10.068, 9.848], [6.654, 5.392, 6.192], [1.151, 3.86, 11.589], [2.468, 9.857, 11.616], [1.204, 1.643, 8.689], [2.074, 0.609, 12.568], [3.002, 8.735, 20.165], [5.208, 1.828, 12.286], [9.067, 4.448, 11.937], [7.882, 5.614, 7.198], [3.874, 9.891, 6.222], [2.011, 6.292, 8.687], [0.052, 6.576, 12.194], [6.347, 6.233, 9.863], [5.508, 2.968, 6.055], [2.594, 6.05, 11.794], [10.183, 0.298, 5.588], [0.75, 9.684, 6.151], [4.953, 0.424, 5.52], [7.682, 7.155, 9.477], [9.308, 1.839, 7.536], [2.467, 4.589, 11.016], [10.244, 0.0, 10.126], [3.782, 3.772, 11.325], [0.666, 5.363, 5.079], [6.073, 1.426, 6.202], [3.725, 6.947, 6.385], [9.153, 5.271, 6.353], [5.13, 4.514, 8.193], [2.27, 4.868, 9.42], [10.128, 3.443, 11.252], [10.303, 4.247, 5.895], [4.221, 5.457, 5.927], [9.929, 3.341, 9.655], [1.019, 0.08, 9.124], [0.93, 4.151, 18.412], [6.311, 4.675, 9.299], [3.804, 10.355, 7.786], [9.901, 1.997, 11.94], [2.442, 7.147, 5.449], [4.506, 8.368, 6.148], [0.769, 9.697, 7.784], [0.193, 8.203, 5.685], [9.874, 0.291, 17.316], [6.653, 9.366, 12.329], [7.91, 7.113, 7.848], [4.909, 0.551, 8.736], [1.571, 8.576, 12.109], [7.689, 4.542, 8.419], [4.399, 1.823, 9.627], [3.37, 6.848, 7.981], [3.968, 9.484, 11.981], [8.909, 6.432, 10.241], [9.397, 0.527, 11.392], [0.929, 6.308, 23.482], [0.921, 2.305, 21.914], [0.929, 4.831, 22.098], [4.427, 1.054, 23.495], [9.747, 9.048, 20.305], [7.446, 7.162, 16.39], [2.679, 5.157, 23.914], [1.064, 2.283, 19.572], [1.654, 6.068, 16.276], [3.165, 2.066, 18.715], [6.177, 3.717, 22.388], [6.179, 10.405, 23.921], [0.926, 1.05, 23.494], [7.925, 10.084, 22.1], [9.24, 7.787, 15.545], [1.851, 0.398, 19.85], [3.903, 5.517, 19.114], [4.066, 8.971, 14.767], [4.508, 3.481, 19.461], [4.053, 0.232, 19.652], [7.928, 6.306, 23.485], [4.424, 7.554, 21.907], [0.927, 10.086, 22.093], [0.878, 4.139, 16.334], [2.676, 2.347, 23.869], [7.922, 2.307, 21.909], [5.565, 1.529, 19.584], [1.018, 9.069, 19.512], [6.18, 7.596, 23.862], [7.926, 1.055, 23.493], [4.428, 10.082, 22.106], [2.677, 3.715, 22.393], [8.681, 6.939, 18.165], [8.563, 0.334, 18.337], [2.852, 3.668, 16.153], [0.314, 1.556, 17.8], [6.177, 8.968, 22.39], [9.676, 8.971, 22.379], [5.106, 9.318, 16.338], [3.743, 1.85, 16.69], [9.611, 0.336, 15.729], [4.428, 6.301, 23.49], [2.671, 7.599, 23.86], [9.67, 2.351, 23.871], [7.923, 7.556, 21.9], [1.081, 5.446, 19.902], [2.458, 3.793, 20.36], [9.678, 5.162, 23.912], [4.426, 4.83, 22.099], [6.489, 6.711, 19.552], [9.678, 7.602, 23.85], [4.608, 7.404, 19.545], [4.424, 2.303, 21.909], [2.676, 8.968, 22.385], [2.563, 1.151, 15.244], [0.007, 3.056, 14.955], [5.71, 9.205, 20.112], [4.989, 3.497, 17.546], [10.492, 7.034, 16.926], [9.678, 10.407, 23.91], [6.178, 5.155, 23.913], [6.612, 8.357, 14.987], [3.972, 10.362, 17.74], [7.923, 5.305, 19.532], [2.673, 10.405, 23.913], [9.72, 5.593, 20.315], [7.927, 4.834, 22.097], [0.93, 7.556, 21.896], [6.174, 2.348, 23.864], [9.675, 3.719, 22.394], [5.269, 0.882, 15.712], [9.662, 5.296, 16.408], [4.374, 7.669, 17.574], [0.201, 9.338, 17.658], [7.993, 6.782, 12.781], [9.766, 2.916, 20.253], [8.345, 8.752, 13.718], [6.172, 5.683, 16.029], [7.776, 8.738, 19.329], [7.76, 3.455, 15.747], [4.051, 5.491, 16.846], [5.056, 7.402, 12.908], [4.14, 0.461, 13.655], [9.638, 10.209, 12.759], [0.577, 1.138, 14.192], [7.79, 2.081, 19.581], [6.804, 8.733, 17.428], [1.118, 7.118, 18.811], [7.976, 3.829, 18.248], [7.868, 0.607, 10.864], [6.358, 3.949, 20.288]]}, "structure_after_r2SCAN": {"cell_angstrom": [10.5, 10.5, 29.0], "elements": "O Si O O O Si Si Si Si O O Si O O Si O O Si O O O Si O O O O O Si Si Si O O O O O Si O Si O Si O O O Si Si O O O Si Si O O Si O Si O O O O O O Si O O Si O O O O O O Si Hf O O Hf O Hf O Hf O O Hf O Hf O O O O O Hf Hf Hf O O Hf O O O Hf O Hf O Hf O O O O Hf Hf Hf Hf O Hf O O O Hf O O O O O Hf O Hf O O O O Hf O O O O Hf O O O O O Hf O O O O O O Gd O Gd Ba Gd Ba Gd O Gd Gd O O O O O", "tags": "0001011010000111101011011110001101000101110000011001111010000110010101112222112111222211111122212211222211112211122221122121221111122111212222111111111111111111111", "positions_angstrom": [[9.705, 2.914, 5.161], [5.353, 4.503, 6.572], [2.316, 9.972, 5.686], [6.184, 3.549, 10.46], [0.91, 6.389, 7.502], [9.078, 5.993, 11.767], [6.78, 9.804, 10.86], [0.956, 6.766, 5.902], [1.378, 7.083, 11.495], [6.154, 0.969, 7.767], [7.594, 1.298, 5.599], [10.492, 2.656, 8.311], [0.578, 3.699, 7.216], [7.548, 8.564, 10.112], [4.916, 2.588, 10.945], [1.412, 7.222, 9.879], [2.271, 10.022, 9.927], [9.18, 1.547, 5.938], [5.553, 10.082, 9.854], [6.654, 5.392, 6.192], [1.182, 3.752, 11.571], [2.568, 9.661, 11.467], [1.204, 1.643, 8.689], [2.378, 0.446, 12.418], [3.043, 7.829, 19.885], [5.243, 1.686, 12.199], [9.113, 4.368, 11.936], [7.882, 5.614, 7.198], [3.874, 9.891, 6.222], [2.011, 6.292, 8.687], [0.054, 6.513, 12.194], [6.364, 6.184, 9.88], [5.508, 2.968, 6.055], [2.576, 5.98, 11.8], [10.183, 0.298, 5.588], [0.75, 9.684, 6.151], [4.953, 0.424, 5.52], [7.698, 7.119, 9.487], [9.308, 1.839, 7.536], [2.471, 4.528, 11.003], [10.209, -0.046, 10.036], [3.812, 3.748, 11.338], [0.666, 5.363, 5.079], [6.073, 1.426, 6.202], [3.725, 6.947, 6.385], [9.153, 5.271, 6.353], [5.13, 4.514, 8.193], [2.276, 4.856, 9.415], [10.153, 3.34, 11.248], [10.303, 4.247, 5.895], [4.221, 5.457, 5.927], [9.934, 3.341, 9.65], [1.017, 0.075, 9.101], [0.987, 3.318, 18.121], [6.315, 4.635, 9.296], [3.804, 10.355, 7.786], [9.907, 1.875, 11.867], [2.442, 7.147, 5.449], [4.506, 8.368, 6.148], [0.769, 9.697, 7.784], [0.193, 8.203, 5.685], [9.922, -0.583, 17.045], [6.548, 9.395, 12.416], [7.91, 7.113, 7.848], [4.909, 0.551, 8.736], [1.52, 8.552, 12.096], [7.689, 4.542, 8.419], [4.369, 1.829, 9.592], [3.37, 6.848, 7.981], [3.997, 9.023, 11.715], [8.953, 6.371, 10.186], [9.37, 0.43, 11.318], [0.991, 5.312, 23.156], [0.983, 1.31, 21.587], [0.991, 3.835, 21.772], [4.489, 0.058, 23.168], [9.848, 8.141, 20.005], [7.502, 6.435, 16.092], [2.741, 4.162, 23.588], [1.142, 1.425, 19.263], [1.743, 5.347, 15.984], [3.235, 1.276, 18.474], [6.239, 2.721, 22.062], [6.241, 9.41, 23.594], [0.988, 0.055, 23.167], [7.987, 9.089, 21.773], [9.275, 7.117, 15.336], [1.944, -0.45, 19.563], [3.921, 4.698, 18.822], [4.117, 8.342, 14.489], [4.551, 2.718, 19.177], [4.142, -0.589, 19.436], [7.99, 5.311, 23.158], [4.486, 6.559, 21.58], [0.989, 9.09, 21.766], [1.003, 3.44, 16.087], [2.738, 1.352, 23.542], [7.984, 1.312, 21.582], [5.626, 0.689, 19.251], [1.106, 8.224, 19.22], [6.242, 6.601, 23.535], [7.988, 0.06, 23.166], [4.49, 9.086, 21.779], [2.739, 2.72, 22.066], [8.701, 6.107, 17.853], [8.616, -0.571, 18.045], [2.926, 2.873, 15.904], [0.349, 0.672, 17.545], [6.239, 7.973, 22.063], [9.738, 7.976, 22.052], [5.124, 8.555, 16.096], [3.881, 1.064, 16.521], [9.615, -0.545, 15.453], [4.49, 5.306, 23.163], [2.733, 6.604, 23.533], [9.732, 1.356, 23.544], [7.985, 6.561, 21.573], [1.124, 4.606, 19.638], [2.512, 2.934, 20.066], [9.74, 4.166, 23.586], [4.488, 3.835, 21.772], [6.506, 5.834, 19.241], [9.74, 6.607, 23.523], [4.65, 6.565, 19.221], [4.486, 1.308, 21.583], [2.738, 7.972, 22.058], [2.724, 0.34, 15.129], [0.071, 2.29, 14.812], [5.74, 8.316, 19.839], [5.073, 2.729, 17.292], [10.558, 6.28, 16.648], [9.74, 9.412, 23.584], [6.24, 4.16, 23.586], [6.623, 7.726, 14.795], [4.038, 9.57, 17.53], [7.974, 4.479, 19.235], [2.735, 9.41, 23.587], [9.77, 4.76, 19.997], [7.989, 3.839, 21.77], [0.992, 6.561, 21.569], [6.236, 1.352, 23.537], [9.737, 2.723, 22.067], [5.44, 0.136, 15.565], [9.763, 4.566, 16.091], [4.397, 6.871, 17.275], [0.291, 8.499, 17.371], [7.979, 6.7, 12.656], [9.856, 2.086, 19.971], [8.396, 8.603, 13.825], [6.282, 4.938, 15.672], [7.83, 7.888, 19.076], [7.916, 2.764, 15.419], [4.15, 4.707, 16.49], [5.212, 6.937, 12.63], [4.459, -0.052, 13.435], [9.625, 9.994, 12.597], [0.8, 0.449, 14.055], [7.849, 1.233, 19.22], [6.802, 7.913, 17.202], [1.141, 6.271, 18.53], [8.075, 3.029, 17.945], [7.831, 0.551, 10.855], [6.415, 3.077, 19.979]]}, "run_times": ["melt and quench of 2 cells with the learned potential PET-MAD, 64 runs (163 atoms): 2,073 to 5,103 s each on 4 vCPUs (AMD EPYC, Intel Xeon).", "r²SCAN relaxation in VASP, 128 runs (163 atoms): 1,079 to 4,768 s each on 16 vCPUs (AMD EPYC, Intel Xeon).", "HSE06 single point in VASP, 4 runs (163 atoms): 1,829 to 2,457 s each on 16 vCPUs (AMD EPYC, Intel Xeon)."]}